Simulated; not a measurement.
{"formula": "CsRbGeS3", "space_group": "C2/m", "property": "refractive index and optical absorption", "method": {"name": "r²SCAN+rVV10 by independent particles, moved to HSE06's gap, without excitons, local fields, phonons or spin–orbit coupling", "program": "dft", "known_error": "In our tests on 54 crystals with direct gaps over 1.2 eV, it missed the refractive index measured below the gap by 3% on average, while Abbe numbers were about a quarter too high, and absorption near the edge was often only half the measured."}, "notes": ["The onsets share the error of HSE06's gap. In our tests on 150 semiconductors to which it gave 1 to 4 eV, HSE06 missed the measured gap by 0.3 eV on average, and was up to about 1 eV too narrow in ionic ones.", "Coordinates of k are in the reciprocal axes of the conventional cell.", "The remaining notes are on the crystal's structure and ground state.", "The gap in r²SCAN+rVV10 is typically 20 to 30% too narrow, by our tests."], "values": {"refractive_index_at_long_wavelengths": 1.95, "electronic_permittivity": 3.8, "refractive_index_at_589_nm": 2.01, "refractive_index_at_589_nm_by_polarisation": {"along b": 1.93, "at 12° from a": 2.04, "at 48° from c": 2.06}, "birefringence_at_long_wavelengths": 0.111, "birefringence_at_589_nm": 0.13, "abbe_number": 21, "onset_of_direct_absorption_at_1_per_μm_eV": 3.79, "onset_above_band_gap_eV": 0.35, "onset_of_direct_absorption_at_10_per_μm_eV": 4.33, "direct_absorption_at_589_nm_per_μm": 0, "efficiency_of_an_ideal_solar_cell_0.5_μm_thick_by_direct_absorption_percent": 0.3}, "structure": {"cell": {"a": 13.601, "b": 7.005, "c": 9.866, "beta": 126.31}, "sites": [["Cs", "4i", 0.1996, 0, 0.8181], ["Rb", "4i", 0.4198, 0, 0.6424], ["Ge", "4i", 0.1207, 0, 0.1866], ["S", "4g", 0, 0.2394, 0], ["S", "4i", 0.116, 0, 0.401], ["S", "4i", 0.2987, 0, 0.2379]], "relaxed_in": "r²SCAN+rVV10", "starting_structure": "a calculated one, made by putting other elements into a structure from the Materials Project or the Crystallography Open Database and relaxing it with the learned potential PET-OMat"}, "ground_state": {"method": "r²SCAN+rVV10", "program": "dft", "energy_above_hull_meV_per_atom": 0, "magnetic_order": "none"}, "notes_on_the_results": {"notes": ["Every transition is moved up by 0.78 eV, which makes the least direct gap 3.54 eV, as in HSE06. The band gap in HSE06 is 3.44 eV, and without phonons nothing is absorbed between the two.", "The transition across r²SCAN+rVV10's least direct gap, at the zone-boundary point k = (1, 0, −0.5), is forbidden or nearly so: its Kane energy 2|p|²/m is under 0.01 eV. The first transition at that point whose mean Kane energy is 1 eV or more lies 1.24 eV higher.", "Some polarisation reaches 1 per μm at 3.76 eV, and at 3.92 eV all of them do, a spread of 0.15 eV. The first polarisation lies nearly perpendicular to the ab plane and the last at 14° from a, 69° apart.", "Up to 11 eV, the mean ε₂, smoothed by 0.1 eV, has peaks of 3.1 at 5.4 eV, 4.5 at 6.4 eV, 7.6 at 7.4 eV and 5.6 at 8.5 eV."]}, "run_times": {"this_property": ["HSE06 single point with band energies (12 atoms, 30 k-points, bands at 5 k-points): 17 s on 16 vCPUs (Intel Xeon).", "r²SCAN+rVV10 single point with independent-particle optics (12 atoms, 48 k-points, 116 bands, k·p interpolation between the k-points): 1.8 min on 4 vCPUs (Intel Xeon).", "r²SCAN+rVV10 single point with independent-particle optics (12 atoms, 48 k-points, 1 k-point for the optics, 28 empty bands): 67 s on 4 vCPUs (Intel Xeon).", "Together these used 16 vCPU-minutes."]}}